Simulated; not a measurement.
{"formula": "ZnAu2F8", "space_group": "P2_1/c", "property": "electric field gradients and quadrupole couplings", "method": {"name": "r²SCAN", "program": "dft", "known_error": "These runs use's own PAW data, which differ from the ground state's."}, "notes": ["The gradients are for atoms at rest. Vzz is the tensor's principal value of largest size. A coupling is the size of eQVzz/h, for the isotope's tabulated quadrupole moment Q (Stone, IAEA, INDC(NDS)-0833, 2021). A site's number counts its element's sites in the structure's order.", "Spin–orbit coupling is left out, which can move the gradients at and beside Au. In our tests it moved some heavy elements' by next to nothing, and Bi's in Bi₂Se₃ by over half.", "The remaining notes are on the crystal's structure and ground state.", "In our tests on compounds of Rh, Ir, Pd, Pt or Au with oxygen or a halogen, the gap in r²SCAN was typically 30 to 50% narrower than HSE06's, which may itself be too wide."], "caution": "The crystal's structure or ground state is in some doubt; see the notes after the results.", "structure": {"cell": {"a": 5.517, "b": 5.509, "c": 10.777, "beta": 109.73}, "sites": [["Zn", "2a", 0, 0, 0], ["Au", "4e", 0.3673, 0.2057, 0.3367], ["F", "4e", 0.0674, 0.1004, 0.1914], ["F", "4e", 0.1657, 0.2052, 0.4561], ["F", "4e", 0.329, 0.6902, 0.5199], ["F", "4e", 0.4357, 0.7006, 0.2783]], "relaxed_in": "r²SCAN", "starting_structure": "a measured one from the Crystallography Open Database"}, "values": {"sites": {"Zn": {"Vzz_1e21_V_per_m2": -2.88, "asymmetry": 0.34, "isotope": "67Zn", "quadrupole_coupling_size_MHz": 8.51, "highest_NQR_line_MHz": 2.5}, "Au": {"Vzz_1e21_V_per_m2": -26.1, "asymmetry": 0.09, "Vzz_axis": "at 90° to its shortest bond (to F)", "isotope": "197Au", "quadrupole_coupling_size_MHz": 345, "highest_NQR_line_MHz": 173}, "F1": {"Vzz_1e21_V_per_m2": 22.1, "asymmetry": 0.21}, "F2": {"Vzz_1e21_V_per_m2": 19.8, "asymmetry": 0.36}, "F3": {"Vzz_1e21_V_per_m2": 22.5, "asymmetry": 0.2}, "F4": {"Vzz_1e21_V_per_m2": 25.7, "asymmetry": 0.09}}}, "ground_state": {"method": "r²SCAN", "program": "dft", "energy_above_hull_meV_per_atom": 0, "magnetic_order": "none"}, "notes_on_the_results": {"notes": ["Among the atoms of Au, Vzz lies along 2 different directions.", "By Löwdin's projections in the DFT code, Au's d orbitals hold 8.82 electrons, and dxy + dx²−y² − (dxz + dyz)/2 − dz² is −0.92, with z along the axis of Vzz. These counts move charge from anions to cations, so they compare only between sites with like neighbours, and to about 0.03 electron. A positive imbalance makes Vzz more positive, but uneven p orbitals, which aren't counted, often outweigh it.", "The gradient at Au is less sure than the known error says. Those of linear gold(I) were 11 to 38% too small, and those of square-planar gold(III) up to 1.9 mm/s off, most of all where the measured one is near zero.", "The remaining notes are on the crystal's structure and ground state.", "Learned potentials relaxed some other structures of this formula and put them higher, and DFT didn't calculate them, so one may still be lower."]}, "run_times": {"this_property": ["r²SCAN single point with electric field gradients (22 atoms, 140 k-points): 32 s on 4 vCPUs (Intel Xeon).", "r²SCAN single point (22 atoms, 140 k-points): 11 s on 16 vCPUs (AMD EPYC).", "Together these used 5.1 vCPU-minutes."]}}